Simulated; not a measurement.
{"formula": "K4(H2P2O7)2·H2O", "space_group": "C2/c", "property": "point defect", "of": {"defect": "Na on K's site", "site": ["K", "8f", 0.2232, 0.4079, 0.3711]}, "method": {"name": "DD-RSH-CAM supercell at one k-point, with the atoms held where r²SCAN left them after a search in PBEsol, and corrected for its size", "program": "VASP 6.6.1, with our DFT code for the band gap and the permittivities, and pydefect 0.10.1 for the correction"}, "notes": ["An electron that might trap itself beside it wasn't sought. Only the nearest neighbours are listed, so longer bonds may be left out.", "In our tests on nine oxides of Zn, Cd or main-group metals, DD-RSH-CAM's gap was always wider than the measured one, by 0.7 eV on average. So this gap may be too wide, and levels may lie nearer one edge or both than is given.", "The remaining notes are on the crystal's structure and ground state.", "The gap in r²SCAN is typically 20 to 30% too narrow, by our tests."], "caution": "Some of these results are doubtful; see the notes after them.", "values": {"host_band_gap_eV": 10.44, "stable_charges": null, "transition_levels": [{"charges": "+1/0", "above_valence_band_eV": null, "below_conduction_band_eV": null}]}, "structure": {"cell": {"a": 18.031, "b": 6.925, "c": 14.262, "beta": 121.07}, "sites": [["K", "8f", 0.0164, 0.2233, 0.3961], ["K", "8f", 0.2232, 0.4079, 0.3711], ["H", "8f", 0.0494, 0.4122, 0.7868], ["H", "8f", 0.0911, 0.2983, 0.65], ["H", "8f", 0.1461, 0.2398, 0.9665], ["P", "8f", 0.1409, 0.0937, 0.7846], ["P", "8f", 0.1697, 0.4456, 0.0939], ["O", "4e", 0, 0.5009, 0.25], ["O", "8f", 0.0828, 0.1565, 0.6608], ["O", "8f", 0.1112, 0.4856, 0.1377], ["O", "8f", 0.1142, 0.1009, 0.3003], ["O", "8f", 0.148, 0.2394, 0.0389], ["O", "8f", 0.1444, 0.2548, 0.8581], ["O", "8f", 0.1751, 0.4044, 0.5224], ["O", "8f", 0.2354, 0.0826, 0.7962]], "relaxed_in": "r²SCAN", "starting_structure": "a calculated one from the Materials Project"}, "ground_state": {"method": "r²SCAN", "program": "our DFT code", "energy_above_hull_meV_per_atom": 14, "magnetic_order": "none"}, "notes_on_the_results": {"notes": ["Charges from +2 to −2 were calculated, in a supercell of 116 atoms whose images lie 9.7 Å apart. There, at one mean-value k-point, away from Γ, VASP relaxed 16 defect structures with PBEsol, and then, with r²SCAN, the best at each charge that the defect held. A relaxation stops, often at its first step in the second functional, once it is predicted to gain under 4 meV more in the first or 8 meV in the second, and that gain is counted. One that runs out of steps may have up to 50 meV left. The size correction (after Kumagai and Oba) uses a static permittivity of 5.0 to 5.6 by axis. Of two sites it is on the one that is lowest at a charge of 0, by 0.01 eV in PBEsol. Its other charges were started only there, and on another site its levels may differ.", "VASP then ran DD-RSH-CAM on two of the defect's structures and on the perfect cell, with the atoms held. Those are the states that were stable in r²SCAN or might become so, and the hybrid hasn't tested any other charge. The valence-band top is the perfect cell's highest level, moved by r²SCAN's step from its k-point to the true top, and the gap of 10.4 eV is DD-RSH-CAM's by our DFT code. DD-RSH-CAM's share of exact exchange falls from 100% at short range to 46% at long range, which is the inverse of the crystal's electronic permittivity, and is half way between at 0.3 Å.", "The study in r²SCAN has these doubts. A hole traps itself beside it by 1.67 eV, and in the perfect crystal by 1.63 eV, so the defect hardly binds it, and the energy and levels at a charge of +1 aren't counted. The hybrid ran only on its structures, so a level beside a charge of +1 isn't settled here either.", "As the Fermi level rises through the gap, the defect's charge seems to go from +1 to 0. (+1/0) isn't settled, and came out 2.67 eV above the valence-band top and 7.77 eV below the conduction-band bottom. No negative state was found to be stable in the gap.", "Counting from the valence-band top, the study from r²SCAN's energies, in HSE06's gap of 7.1 eV, has (+1/0) at 1.67 eV. That puts (+1/0) 5.44 eV below HSE06's conduction-band bottom. That study's energy at a charge of +1 isn't plain r²SCAN's, whose self-interaction tends to spread a carrier. The trapped hole's energy is taken from its orbital, as calculated in the same structure without that carrier. Not all of that study's levels are settled.", "At a charge of 0, it has 5 O at 2.33 to 2.87 Å and 1 H at 2.72 Å, where K had 7 O at 2.69 to 3.04 Å and 2 H at 2.99 to 3.25 Å (of which 1 H is now 3.59 Å away and 2 O are now 3.11 to 3.51 Å away), and lies 0.5 Å off the site. At a charge of +1, with one unpaired electron and 76% of the atoms' spin on one O, it has 6 O at 2.33 to 3.10 Å and 2 H at 2.77 to 3.45 Å, where K had 7 O at 2.69 to 3.04 Å and 2 H at 2.99 to 3.25 Å (of which 1 O is now 3.32 Å away), and lies 0.4 Å off the site.", "At a charge of +1, DD-RSH-CAM leaves a force of 2.6 eV/Å, net of any in the perfect cell, on an atom, so that state might gain up to some tenths of an eV by relaxing. With self-interaction taken out, the study in r²SCAN traps a hole 1.67 eV from the valence-band top, at a charge of +1. Methods can differ by half an eV or more on such a carrier, even on one structure."], "on_the_method": {"known_error": "This sort of defect wasn't checked systematically, but donors' levels deeper than 0.1 eV were 0.4 eV from measured ones on average, and anion vacancies' 0.2 eV."}}, "run_times": {"this_property": ["Our DFT code, r²SCAN DFPT permittivity and Born charges with their ground state (58 atoms, 24 k-points, further k-points of its own for the field's response): 73 s on 16 vCPUs (Intel Xeon).", "Our DFT code, RPA@r²SCAN dielectric matrix at one q-point with its ground state (58 atoms, 3 k-points, 3,182 empty bands, 100 eV screening cutoff): 7.8 min on 16 vCPUs (Intel Xeon).", "Our DFT code, DD-RSH-CAM single point (58 atoms, 12 k-points): 3.9 min on 32 vCPUs (Intel Xeon).", "Our DFT code, DD-RSH-CAM's screened stand-in single point with band energies (58 atoms, 12 k-points, bands at 1 k-point): 4.1 min on 32 vCPUs (Intel Xeon).", "Our DFT code, r²SCAN single point (58 atoms, 24 k-points): 20 s on 16 vCPUs (Intel Xeon).", "Our DFT code, HSE06 single point with band energies (58 atoms, 12 k-points, bands at 1 k-point): 8.8 min on 32 vCPUs (Intel Xeon).", "Our DFT code, r²SCAN single point with band energies (58 atoms, 30 k-points, bands at 4 k-points): 28 s on 16 vCPUs (Intel Xeon).", "Our DFT code, r²SCAN DFPT Γ-point phonons, permittivity and Born charges with their ground state (58 atoms, 24 k-points, further k-points of its own for the field's response): 7.4 min on 16 vCPUs (Intel Xeon).", "pydefect, finite-size charge corrections, 21 runs: 2 to 5 s each on 4 vCPUs, summing to 61 s.", "Its runs, timed or not, include those on the perfect crystal, and the semilocal search for the defect's structures."]}}